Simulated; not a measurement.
{"formula": "CrCo6Al5", "space_group": "Cmmm", "property": "altermagnetism and spin splitting", "method": {"name": "r²SCAN", "program": "dft", "known_error": "Its classing of a given order agreed with a second analysis for all 137 antiferromagnets in our tests, so it is as sure as the calculated order and structure."}, "notes": ["In the calculated order, spins are parallel out to 2.46 Å, and opposed in half of the Co1–Co1 pairs at 2.79 Å and in half of the Co2–Co2 pairs at 2.79 Å. An element's sites are numbered as they come in the structure. The real crystal's pattern can be another.", "The remaining notes are on the crystal's structure and ground state.", "r²SCAN puts the magnetic metals Cr, Fe and Co too low in energy beside many of their compounds, so one that has been made can seem unstable, most of all where that element is among its competing phases.", "r²SCAN can give a metal moments that are too large, or that the real one lacks, and can choose the wrong order."], "values": {"is_altermagnet": false, "largest_spin_moment_within_a_sphere_μB": 2.02}, "structure": {"cell": {"a": 4.045, "b": 12.133, "c": 5.581}, "sites": [["Cr", "2a", 0, 0, 0], ["Co", "4l", 0, 0.5, 0.2494], ["Co", "8n", 0, 0.1666, 0.2502], ["Al", "2d", 0, 0, 0.5], ["Al", "4i", 0, 0.3347, 0], ["Al", "4j", 0, 0.3336, 0.5]], "relaxed_in": "r²SCAN", "starting_structure": "a calculated one from the Alexandria database"}, "ground_state": {"method": "r²SCAN", "program": "dft", "energy_above_hull_meV_per_atom": 47, "magnetic_order": "antiferromagnetic"}, "notes_on_the_results": {"notes": ["It isn't an altermagnet, since a translation takes one spin's atoms to the other's, which makes the two spins' bands the same at every k-point. None of the orders that were searched is one."]}}